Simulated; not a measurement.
{"formula": "Li7TaO6", "space_group": "R3", "property": "surface energy and band edges", "of": {"face": "(1 1 -2 6)", "terminations": ["O, with LiO at 0.19 Å beneath it as cut", "2 O, with Li3O at 0.24 Å beneath it as cut"]}, "method": {"name": "r²SCAN on a slab", "program": "dft"}, "notes": ["The cut breaks 19.9 Li–O (1.86 to 2.38 Å) and 2.8 Ta–O (1.98 to 2.03 Å) bonds per nm², for the two new faces together.", "The slab's two sides differ, so its energy and stress are their means, and any pair of numbers is in the order of the terminations.", "The slab is bare and stoichiometric. A learned potential (PET-OMat) chose its cut.", "The values leave out spin–orbit coupling.", "The remaining notes are on the crystal's structure and ground state.", "In a wide-gap oxide of Ti, V, Nb, Ta, Mo or W, the gap in r²SCAN is typically 0 to 15% below the measured edge of absorption, by our tests."], "caution": "Some of these results are doubtful; see the notes after them.", "structure": {"cell": {"a": 5.516, "c": 14.576}, "sites": [["Li", "3a", 0, 0, 0], ["Li", "9b", 0.0061, 0.3893, 0.4619], ["Li", "9b", 0.0161, 0.729, 0.5641], ["Ta", "3a", 0, 0, 0.3476], ["O", "9b", 0.0487, 0.6766, 0.095], ["O", "9b", 0.0556, 0.3538, 0.9322]], "relaxed_in": "r²SCAN", "starting_structure": "a calculated one from the Materials Project", "slab": {"atoms": 126, "thickness_A": 16.4, "surface_cell": {"a": 8.01, "b": 9.55, "gamma": 113.4}}}, "values": {"mean_surface_energy_J_per_m2": null, "ionisation_energy_eV": null, "electron_affinity_eV": null}, "ground_state": {"method": "r²SCAN", "program": "dft", "energy_above_hull_meV_per_atom": 35, "magnetic_order": "none"}, "notes_on_the_results": {"notes": ["As cut, the slab has an electric field inside, from a polar cut or from charge that passes between its sides, and it wasn't relaxed. Another termination of this face needn't have one. Such a field tilts a slab's levels, and makes its energy depend on its thickness. So its figures are unreliable, and none is given as a value."], "on_the_method": {"known_error": "None applies, since it gives no value."}}, "run_times": {"this_property": ["The learned potential PET-OMat, first guess at the structure, which DFT may not use (14 atoms): 10 s on 4 vCPUs (AMD EPYC).", "The learned potential PET-OMat, screening and relaxations of candidate slabs, 3 runs (at most 128 atoms): from 77 s (1 face) to 5.8 min (14 faces) on 16 vCPUs, summing to 8.7 min.", "r²SCAN single point, 3 runs (cell with vacuum): from 15 s (70 atoms, 16 k-points) to 2.4 min (126 atoms, 9 k-points) on 16 vCPUs, summing to 4.1 min.", "r²SCAN single point, 3 runs (14 atoms): from 6 s (80 k-points) to 9 s (132 k-points) on 4 vCPUs (AMD EPYC), summing to 23 s.", "r²SCAN single point with band energies, 2 runs (14 atoms, bands at 1 k-point): 3 s (50 k-points) and 4 s (4×4×4 k-mesh) on 4 vCPUs (AMD EPYC).", "HSE06 single point with band energies (14 atoms, 50 k-points, bands at 4 k-points): 32 s on 16 vCPUs (AMD EPYC).", "Together these used 3.6 vCPU-hours.", "These runs were for 3 cuts of its faces together."]}}